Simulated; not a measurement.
{"formula": "CuTaO3", "space_group": "R-3", "property": "elastic stiffness", "method": {"name": "r²SCAN, from the stresses under strains of about 1% with the atoms relaxed, at 0 K", "program": "dft", "known_error": "In our tests of r²SCAN on semiconductors and insulators without moments, the bulk modulus was typically 6% from the measured one (167 crystals), and the shear modulus 4%, mostly too high (57)."}, "notes": ["The constants are the independent ones, in Voigt's notation, with x along a and y in the plane of a and b.", "The values leave out spin–orbit coupling.", "The remaining notes are on the crystal's structure and ground state.", "r²SCAN binds monovalent Cu in oxides too weakly against divalent Cu and the metal, by about 0.1 eV for each Cu atom in our test against measurement. So it makes Cu₂O unstable against CuO and Cu, though the real one is stable.", "r²SCAN puts Cu's and Ag's filled d levels too high, so such a compound's gap is typically 0.8 to 1.5 eV too narrow, and can close."], "caution": "The crystal's structure or ground state is in some doubt; see the notes after the results.", "structure": {"cell": {"a": 5.281, "c": 14.358}, "sites": [["Cu", "6c", 0, 0, 0.12], ["Ta", "6c", 0, 0, 0.3475], ["O", "18f", 0.012, 0.3749, 0.9242]], "relaxed_in": "r²SCAN", "starting_structure": "a calculated one from the Open Quantum Materials Database"}, "values": {"bulk_modulus_GPa": null, "shear_modulus_GPa": null, "young_modulus_GPa": null, "poisson_ratio": null, "elastically_stable": false, "elastic_constants_GPa": {"C11": 236, "C12": 140, "C13": 45.0, "C33": 105, "C44": -7.3, "C14": 8.3, "C15": -8.0}, "density_g_per_cm3": 8.4}, "ground_state": {"method": "r²SCAN", "program": "dft", "energy_above_hull_meV_per_atom": 146, "magnetic_order": "none"}, "notes_on_the_results": {"notes": ["The crystal is mechanically unstable, and has no moduli: a strain in the proportions ε₁ = ε₆ = −0.1, ε₂ = 0.1, ε₄ = 1 lowers its energy.", "The remaining notes are on the crystal's structure and ground state.", "Another structure of this formula, one from the Materials Project in space group C2/m, lies 104 meV per atom below the crystal."]}, "run_times": {"this_property": ["r²SCAN relaxation in a fixed cell for the elastic constants, 5 runs (10 atoms, 196 k-points): from 4 s (1 step) to 17 s (6 steps) on 16 vCPUs (AMD EPYC), summing to 61 s."]}}